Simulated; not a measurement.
{"formula": "Fe2Pd3Cu", "space_group": "P4/mmm", "property": "plasma frequency and Fermi velocity", "method": {"name": "r²SCAN", "program": "The DFT code and BoltzTraP2 26.3.1", "known_error": "In our tests on 28 metals, its plasma frequencies missed the measured ones by 13% in the median and were mostly too high, most of all in the magnets Fe and FeSn, at 1.7 and 2.6 times the measured."}, "notes": ["BoltzTraP2 interpolated the bands from 255 irreducible k-points. The sums over the Fermi surface are at 300 K, without spin–orbit coupling. The plasma frequency is Drude's, unscreened. All electrons are taken to have one mean free path λ, which isn't calculated. Correlations that make electrons heavier are left out.", "These are the figures of the magnetic order that is given, and can change much with that order.", "The remaining notes are on the crystal's structure and ground state.", "r²SCAN puts the magnetic metals Cr, Fe and Co too low in energy beside many of their compounds, so one that has been made can seem unstable, most of all where that element is among its competing phases.", "r²SCAN can give a metal moments that are too large, or that the real one lacks, and can choose the wrong order."], "structure": {"cell": {"a": 2.739, "c": 10.857}, "sites": [["Fe", "2g", 0, 0, 0.1698], ["Pd", "1c", 0.5, 0.5, 0], ["Pd", "2h", 0.5, 0.5, 0.3355], ["Cu", "1b", 0, 0, 0.5]], "relaxed_in": "r²SCAN", "starting_structure": "a calculated one from the Alexandria database"}, "values": {"plasma_frequency_eV": 6.37, "rms_fermi_velocity_1e5_m_per_s": 5.59, "resistivity_times_mean_free_path_1e-16_ohm_m2": 8.41, "lowest_plasma_frequency_eV": 6.23, "highest_plasma_frequency_eV": 6.44, "resistivity_times_mean_free_path_along_best_axis_1e-16_ohm_m2": 7.47, "resistivity_times_mean_free_path_along_worst_axis_1e-16_ohm_m2": 11.3, "spin_polarisation_of_current_percent": 43}, "ground_state": {"method": "r²SCAN", "program": "dft", "energy_above_hull_meV_per_atom": 28, "magnetic_order": "ferromagnetic"}, "notes_on_the_results": {"notes": ["The plasma frequency is 6.44 eV in the ab plane and 6.23 along c, with a root mean square of 6.37.", "The resistivity times λ is 7.47 × 10⁻¹⁶ Ω m² in the ab plane and 11.3 along c, with a harmonic mean of 8.41.", "The mean plasma frequency is 5.39 eV for the majority spin and 3.39 eV for the minority spin, which add in squares. In these sums the two spins have 0.13 and 0.55 states per eV and atom, with root-mean-square velocities of 10.9 and 3.30 × 10⁵ m/s. With one relaxation time, the current's spin polarisation is 43%, in favour of the majority spin."]}, "run_times": {"this_property": ["r²SCAN single point with band energies, 3 runs (6 atoms, 1,296 k-points, spin-polarised): from 14 s (bands at 98 k-points) to 21 s (bands at 320 k-points) on 16 vCPUs (AMD EPYC), summing to 51 s.", "BoltzTraP2, band interpolation and Boltzmann transport, 2 runs (6 atoms, 18 bands): 38 s (98 irreducible k-points) and 38 s (255 irreducible k-points) on 4 vCPUs (AMD EPYC).", "Together these used 19 vCPU-minutes."]}}